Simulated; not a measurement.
{"formula": "K3BAs2", "space_group": "C2/c", "property": "point defect", "of": {"defect": "As vacancy"}, "method": {"name": "DD-RSH-CAM supercell at one k-point, with the atoms held where r²SCAN+rVV10 left them after a search in PBEsol, and corrected for its size", "program": "VASP 6.6.1, with our DFT code for the band gap and the permittivities, and pydefect 0.10.1 for the correction", "known_error": "Seven anion vacancies' levels were 0.2 eV from measured ones on average."}, "notes": ["Charges from +3 to −1 were calculated, in a supercell of 48 atoms whose images lie 10.5 Å apart. There, at one mean-value k-point, away from Γ, VASP relaxed eight defect structures with PBEsol, and then, with r²SCAN+rVV10, the best at each charge that the defect held. A relaxation stops, often at its first step in the second functional, once it is predicted to gain under 4 meV more in the first or 8 meV in the second, and that gain is counted. One that runs out of steps may have up to 50 meV left. The size correction (after Kumagai and Oba) uses a static permittivity of 6.6 to 11.4 by axis.", "The remaining notes are on the crystal's structure and ground state.", "The gap in r²SCAN+rVV10 is typically 20 to 30% too narrow, by our tests."], "values": {"host_band_gap_eV": 2.81, "stable_charges": [1, 0], "further_charges_may_be_stable": true, "transition_levels": [{"charges": "+1/0", "above_valence_band_eV": 2.17, "below_conduction_band_eV": 0.63}]}, "structure": {"cell": {"a": 9.483, "b": 8.987, "c": 9.194, "beta": 111.88}, "sites": [["K", "4e", 0, 0.1475, 0.25], ["K", "8f", 0.2025, 0.4467, 0.982], ["B", "4e", 0, 0.7838, 0.25], ["As", "8f", 0.1324, 0.2214, 0.6424]], "relaxed_in": "r²SCAN+rVV10", "starting_structure": "a calculated one from the Materials Project"}, "ground_state": {"method": "r²SCAN+rVV10", "program": "our DFT code", "energy_above_hull_meV_per_atom": 0, "magnetic_order": "none"}, "notes_on_the_results": {"notes": ["VASP then ran DD-RSH-CAM on three of the defect's structures and on the perfect cell, with the atoms held. Those are the states that were stable in r²SCAN or might become so, and the hybrid hasn't tested any other charge. The valence-band top is the perfect cell's highest level, moved by r²SCAN's step from its k-point to the true top, and the gap of 2.8 eV is DD-RSH-CAM's by our DFT code. DD-RSH-CAM's share of exact exchange falls from 100% at short range to 23% at long range, which is the inverse of the crystal's electronic permittivity, and is half way between at 0.4 Å.", "As the Fermi level rises through the gap, the defect's charge goes from +1 to 0. (+1/0) lies 2.17 eV above the valence-band top and 0.63 eV below the conduction-band bottom. No negative state was found to be stable in the gap (but no starting structure put a second electron into the first one's distortion).", "Counting from the valence-band top, the study from r²SCAN+rVV10's energies, in HSE06's gap of 2.1 eV, has (+1/0) at 1.13 eV. That puts (+1/0) 0.98 eV below HSE06's conduction-band bottom. That study's energy at a charge of 0 isn't plain r²SCAN's, whose self-interaction tends to spread a carrier. The trapped electron's energy is taken from its orbital, as calculated in the same structure without that carrier. Not all of that study's levels are settled.", "At a charge of +1, its nearest B (at first 1.87 Å away) moves about 0.5 Å inwards. At a charge of 0, with one unpaired electron and 54% of the atoms' spin on one B, its nearest B (at first 1.87 Å away) moves about 0.6 Å inwards.", "With self-interaction taken out, the study in r²SCAN traps an electron 0.98 eV from the conduction-band bottom, at a charge of 0. Methods can differ by half an eV or more on such a carrier, even on one structure."]}, "run_times": {"this_property": ["Our DFT code, r²SCAN DFPT permittivity and Born charges with their ground state (12 atoms, 45 k-points, further k-points of its own for the field's response): 22 s on 16 vCPUs (AMD EPYC).", "Our DFT code, RPA@r²SCAN dielectric matrix at one q-point with its ground state (12 atoms, 2 k-points, 1,517 empty bands, 150 eV screening cutoff): 48 s on 16 vCPUs (AMD EPYC).", "Our DFT code, DD-RSH-CAM single point (12 atoms, 45 k-points): 2.9 min on 16 vCPUs (AMD EPYC).", "Our DFT code, DD-RSH-CAM's screened stand-in single point with band energies (12 atoms, 45 k-points, bands at 3 k-points): 3.6 min on 16 vCPUs (AMD EPYC).", "Our DFT code, r²SCAN single point, 2 runs (12 atoms): 8 s (32 k-points) and 21 s (128 k-points) on 4 vCPUs (AMD EPYC).", "Our DFT code, r²SCAN single point with band energies (12 atoms, 32 k-points, bands at 72 k-points): 10 s on 16 vCPUs (AMD EPYC).", "Our DFT code, r²SCAN single point with band energies, 2 runs (12 atoms, 32 k-points): 11 s (bands at 15 k-points) and 15 s (bands at 21 k-points) on 4 vCPUs (AMD EPYC).", "Our DFT code, HSE06 single point with band energies (12 atoms, 45 k-points, bands at 4 k-points): 2.8 min on 16 vCPUs (AMD EPYC).", "Our DFT code, r²SCAN single point with band energies (12 atoms, 75 k-points, bands at 4 k-points): 11 s on 4 vCPUs (AMD EPYC).", "Our DFT code, r²SCAN DFPT Γ-point phonons, permittivity and Born charges with their ground state (12 atoms, 45 k-points, further k-points of its own for the field's response): 36 s on 16 vCPUs (AMD EPYC).", "pydefect, finite-size charge corrections, 11 runs: 2 to 3 s each on 4 vCPUs, summing to 26 s.", "Its runs, timed or not, include those on the perfect crystal, and the semilocal search for the defect's structures."]}}